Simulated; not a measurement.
{"formula": "Rh5Zn2GeB2", "space_group": "P4/mbm", "property": "electric field gradients and quadrupole couplings", "method": {"name": "r²SCAN", "program": "dft", "known_error": "In our tests on 74 crystals, 83 quadrupole couplings of various elements lay typically 10% from the measured ones, and within 25% four times in five, though small ones can be far off."}, "notes": ["The gradients are for atoms at rest. Vzz is the tensor's principal value of largest size. A coupling is the size of eQVzz/h, for the isotope's tabulated quadrupole moment Q (Stone, IAEA, INDC(NDS)-0833, 2021). A site's number counts its element's sites in the structure's order."], "caution": "Some of these results are doubtful; see the notes after them.", "values": {"sites": {"Rh1": {"Vzz_1e21_V_per_m2": 2.52, "asymmetry": 0.48}, "Rh2": {"Vzz_1e21_V_per_m2": 0.66, "asymmetry": 0.97}, "Zn": {"Vzz_1e21_V_per_m2": 2.45, "asymmetry": 0.67, "isotope": "67Zn", "quadrupole_coupling_size_MHz": 7.22, "highest_NQR_line_MHz": 2.02}, "Ge": {"Vzz_1e21_V_per_m2": 9.29, "asymmetry": 0.0, "isotope": "73Ge", "quadrupole_coupling_size_MHz": 44.0, "highest_NQR_line_MHz": 7.33}, "B": {"Vzz_1e21_V_per_m2": 0.31, "asymmetry": 0.73, "Vzz_axis": "at right angles to c", "isotope": "11B", "quadrupole_coupling_size_MHz": 0.307, "highest_NQR_line_MHz": 0.167}}}, "structure": {"cell": {"a": 9.288, "c": 2.863}, "sites": [["Rh", "2c", 0, 0.5, 0.5], ["Rh", "8j", 0.0779, 0.2101, 0.5], ["Zn", "4g", 0.1736, 0.6736, 0], ["Ge", "2a", 0, 0, 0], ["B", "4g", 0.3737, 0.8737, 0]], "relaxed_in": "r²SCAN", "starting_structure": "a calculated one from the Alexandria database"}, "ground_state": {"method": "r²SCAN", "program": "dft", "energy_above_hull_meV_per_atom": 36, "magnetic_order": "none"}, "notes_on_the_results": {"notes": ["By Löwdin's projections, B's p orbital along the axis of Vzz holds 0.88 electrons, and the two across it 0.86 each on average. These counts move charge from anions to cations, so they compare only between sites with like neighbours, and to about 0.03 electron. In our tests an imbalance of under 0.2 electron followed the gradient poorly.", "At Rh1, Rh2, Zn and Ge, a coarser mesh of k-points may change the gradient by up to a quarter, or by 0.04 × 10²¹ V/m² where it is small.", "Where the asymmetry is near 1, Vzz's sign and axis say little."]}, "run_times": {"this_property": ["r²SCAN single point with electric field gradients, 2 runs (20 atoms): 16 s (352 k-points) and 22 s (750 k-points) on 16 vCPUs (Intel Xeon).", "r²SCAN single point (20 atoms, 352 k-points): 22 s on 16 vCPUs (Intel Xeon).", "Together these used 16 vCPU-minutes."]}}